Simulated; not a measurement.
{"formula": "Cu13Ge3MoS16", "space_group": "P-43n", "property": "orbital make-up of the electronic states", "method": {"name": "r²SCAN, with Löwdin's projections of the states", "program": "our DFT code", "known_error": "In our tests on 61 crystals, our DFT code and VASP agreed within 0.05 eV on a centre and 1 point on a share nine times in ten, but another choice of orbitals often changes a share by 10 to 60% of itself, and typically moves a centre by 0.1 eV, or by 0.3 for an early metal's d and 0.7 for a metal's p."}, "notes": ["Our DFT code projects the states on free atoms' orbitals, made orthogonal by Löwdin's method, and our own script averages over energy, so counts and shares are approximate.", "A shell's centre is the mean energy of the middle 80% of its filled states, over all its element's atoms, and its marks are the means around their 10% and 90% points. Its count includes its share of the bonds, so a formally empty shell has one too.", "Energies are from the Fermi level, and states are counted down to −12 eV, or −17 for Ge 4s, Ge 4p, Mo 4d and S 3p. A shell may have gaps between its marks, so its centre is a mean and needn't be a level. Weight in a distant band can pull a mark far out, and the centre too.", "Densities of states are of both spins, and are converged to about 5%, except beside narrow peaks and in dips. Those at the Fermi level are averaged over about 0.1 eV, so beside a steep edge they take in its tail.", "The rest of the states lies in shells that aren't named, such as most elements' outer s, or in no orbital, as between the atoms. Most metals' empty p shells aren't projected on, so their neighbours' counts and shares take in part of that weight."], "structure": {"cell": {"a": 10.549}, "sites": [["Cu", "6c", 0.25, 0.5, 0], ["Cu", "8e", 0.2472, 0.2472, 0.2472], ["Cu", "12f", 0.2581, 0, 0], ["Ge", "6d", 0.25, 0, 0.5], ["Mo", "2a", 0, 0, 0], ["S", "8e", 0.3759, 0.3759, 0.3759], ["S", "24i", 0.1216, 0.3737, 0.6286]], "relaxed_in": "r²SCAN", "starting_structure": "a measured one from the Crystallography Open Database"}, "values": {"filled_shells": {"Cu 3d": {"electrons_per_atom": 9.7, "centre_eV": -2.29, "lower_mark_eV": -4.3, "upper_mark_eV": -1.0}, "Ge 4s": {"electrons_per_atom": 1.3, "centre_eV": -10.6, "lower_mark_eV": -15.1, "upper_mark_eV": -5.4}, "Ge 4p": {"electrons_per_atom": 2.2, "centre_eV": null, "lower_mark_eV": null, "upper_mark_eV": -2.0}, "Mo 4d": {"electrons_per_atom": 5.3, "centre_eV": -4.31, "lower_mark_eV": null, "upper_mark_eV": -1.2}, "S 3p": {"electrons_per_atom": 4.7, "centre_eV": -4.23, "lower_mark_eV": -6.5, "upper_mark_eV": -0.9}}, "states_at_the_fermi_level_per_eV_per_atom": 0.3, "mean_states_per_eV_per_atom_in_ranges_from_the_fermi_level": {"−1.5 to 0 eV": 0.87, "−0.3 to 0 eV": 0.5, "0 to 0.3 eV": 0.1, "0 to 1.5 eV": 0.22}, "shares_at_the_fermi_level_percent": {"Cu 3d": 46, "S 3p": 45, "Mo 4d": 3, "Ge 4p": 1, "the rest": 4}, "states_at_the_fermi_level_per_eV_per_atom_of_its_element": {"Cu 3d": 0.35, "Ge 4s": 0.004, "Ge 4p": 0.026, "Mo 4d": 0.31, "S 3p": 0.28}}, "ground_state": {"method": "r²SCAN", "program": "our DFT code", "energy_above_hull_meV_per_atom": 0, "magnetic_order": "none"}, "notes_on_the_results": {"notes": ["Part of Ge 4p lies far down, among the s bands, which pull its lower mark down to −13.9 eV, and can pull its centre too, which comes out at −7.01 eV, so neither is given as a value.", "Part of Mo 4d lies far down, among the s bands, which pull its lower mark down to −8.6 eV, so that isn't given as a value.", "Within 1.5 eV of the Fermi level the density of states, per eV and atom and averaged over about 0.1 eV, is highest (1.51) at the lower end of that range. Unaveraged, it is under 0.002, as in a gap or a very light band, from about +0.13 to +0.83 eV.", "The remaining notes are on the crystal's structure and ground state.", "The ground state's Fermi level lies less than 0.1 eV below a gap of about 0.7 eV, with 2 holes between them for every 66 atoms."]}, "run_times": {"this_property": ["Our DFT code, r²SCAN single point with density of states (66 atoms, 4×4×4 k-mesh, 7×7×7 k-mesh for the density of states): 6.8 min on 16 vCPUs (AMD EPYC)."]}}